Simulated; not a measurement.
{"formula": "Ag2GeTeS2", "space_group": "Imm2", "property": "point defect", "of": {"defect": "N on Te's site"}, "method": {"name": "HSE06 supercell at one k-point, with the atoms held where r²SCAN+rVV10 left them after a search in PBEsol, and corrected for its size", "program": "VASP 6.6.1, with our DFT code for the band gap and the permittivities, and pydefect 0.10.1 for the correction"}, "notes": ["Charges from +1 to −1 were calculated, in a supercell of 48 atoms whose images lie 10.2 Å apart. There, at one mean-value k-point, away from Γ, VASP relaxed nine defect structures with PBEsol, and then, with r²SCAN+rVV10, the best at each charge that the defect held. A relaxation stops, often at its first step in the second functional, once it is predicted to gain under 4 meV more in the first or 8 meV in the second, and that gain is counted. One that runs out of steps may have up to 50 meV left. The size correction (after Kumagai and Oba) uses a static permittivity of 9.9 to 12.3 by axis, from our DFT code's perturbation theory with r²SCAN. That functional gives this crystal a direct gap of only 0.42 eV, so the permittivity is a rough one, from a coarse k-mesh that avoids the points of high symmetry.", "Only the nearest neighbours are listed, so longer bonds may be left out.", "A shallow level's depth isn't the hybrid's own, since the model takes its mass and permittivity from the study in r²SCAN.", "The remaining notes are on the crystal's structure and ground state.", "r²SCAN+rVV10 puts Cu's and Ag's filled d levels too high, so such a compound's gap is typically 0.6 to 1.1 eV too narrow, and can close."], "caution": "Some of these results are doubtful; see the notes after them.", "values": {"host_band_gap_eV": 0.98, "stable_charges": [0, -1], "transition_levels": [{"charges": "0/-1", "above_valence_band_eV": 0.04, "below_conduction_band_eV": 0.95, "kind": "shallow acceptor"}]}, "structure": {"cell": {"a": 4.113, "b": 11.938, "c": 6.065}, "sites": [["Ag", "4d", 0, 0.3204, 0], ["Ge", "2a", 0, 0, 0.0779], ["Te", "2b", 0, 0.5, 0.3006], ["S", "4d", 0, 0.1577, 0.2643]], "relaxed_in": "r²SCAN+rVV10", "starting_structure": "a calculated one, made by putting other elements into a structure from the Materials Project or the Crystallography Open Database and relaxing it with the learned potential PET-OMat"}, "ground_state": {"method": "r²SCAN+rVV10", "program": "our DFT code", "energy_above_hull_meV_per_atom": 37, "magnetic_order": "none"}, "notes_on_the_results": {"notes": ["VASP then ran HSE06 on two of the defect's structures and on the perfect cell, with the atoms held. Those are the states that were stable in r²SCAN or might become so, and the hybrid hasn't tested any other charge. The valence-band top is the perfect cell's highest level, moved by r²SCAN's step from its k-point to the true top, and the gap of 1.0 eV is HSE06's by our DFT code. These values leave out spin–orbit coupling, which hardly changes the ground state's gap.", "As the Fermi level rises through the gap, the defect's charge goes from 0 to −1. (0/−1) is shallow: no deeper state of its hole was found, and a hydrogen-like model with a calculated band mass of 0.3 free-electron masses binds it by roughly 0.035 eV. No positive state was found to be stable in the gap.", "Counting from the valence-band top, the study from r²SCAN+rVV10's energies, in the same gap, has (0/−1) shallow, about 0.035 eV from the valence-band top by a hydrogen-like model.", "At a charge of −1, it has 2 Ge at 1.91 Å and 2 Ag at 2.34 Å, where Te had 2 Ge at 2.66 Å and 2 Ag at 2.81 Å, and lies 0.5 Å off the site, and 2 Ag atoms have moved 0.8 Å towards the defect's site.", "In HSE06 some of the charge is in a band at a charge of 0, so that state is left out.", "These further numbers aren't settled. A state at a charge of 0 isn't counted, since some of the charge is in a band. If it is counted, then by HSE06's own states, at 0 and −1, (0/−1) lies 0.12 eV inside the valence band. The energy of so spread a hole depends on the cell. At its one k-point, the perfect crystal's highest filled level lies 0.35 eV below the valence-band top, and the hole gains up to 0.11 eV by exchange with itself."], "on_the_method": {"known_error": "Only two deep acceptors' levels were checked, which were 0.06 and 0.13 eV deeper than measured."}}, "run_times": {"this_property": ["Our DFT code, r²SCAN single point, 2 runs (6 atoms): 9 s (64 k-points) and 15 s (240 k-points) on 4 vCPUs (AMD EPYC).", "Our DFT code, r²SCAN single point with band energies, 2 runs (6 atoms, 144 k-points): 9 s (bands at 4 k-points) and 29 s (bands at 162 k-points) on 4 vCPUs (AMD EPYC).", "Our DFT code, HSE06 single point with band energies (6 atoms, 135 k-points, bands at 1 k-point): 70 s on 16 vCPUs (AMD EPYC).", "Our DFT code, HSE06 single point (6 atoms, 135 k-points): 60 s on 16 vCPUs (AMD EPYC).", "Our DFT code, r²SCAN single point with band energies (6 atoms, 135 k-points, bands at 4 k-points): 11 s on 4 vCPUs (Intel Xeon 6975P-C).", "Our DFT code, r²SCAN DFPT permittivity and Born charges with their ground state (6 atoms, 48 k-points): 1.7 min on 4 vCPUs (AMD EPYC).", "Our DFT code, r²SCAN DFPT Γ-point phonons with their ground state (6 atoms, 48 k-points): 5.9 min on 4 vCPUs (AMD EPYC 9R45).", "pydefect, finite-size charge corrections, 9 runs: 2 s each on 4 vCPUs, summing to 18 s.", "Its runs, timed or not, include those on the perfect crystal, and the semilocal search for the defect's structures."]}}